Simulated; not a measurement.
{"material": "amorphous Sr₁O₀.₆₁N₀.₂₆ on GaN", "family": "amorphous insulators on GaN and silicon carbide", "design": {"channel": "GaN", "host": "Sr", "guest": null, "share": 0.4, "nitrogen": 0.3}, "method": "Our DFT code. PAW at 500 eV. The learned potential PET-MAD quenches ten periodic stacks of the insulator and the channel, and six cells of the glass alone, and r²SCAN then relaxes them, the stacks for up to about eight steps. The stacks line up the two sides' potentials. The glass's edges are medians over its cells, from PBE0 with 1/ε∞ of exact exchange, in a snapshot of PET-MAD's zero-point and 300 K vibrations, and the channel's from HSE06 with spin–orbit coupling. By our own rule, each edge of the glass lies beyond a tail of a few levels. VASP's r²SCAN gives ε∞, the channel's lattice and its spin–orbit shift.", "check_against_measurements": {"summary": "Barriers for holes were compared with 18 photoemission values from three groups, mostly of simple oxides on GaN. A change of insulator within one group's values was 0.63 eV off, against 1.03 eV for predicting no change, but among the metal oxides alone it was hardly better than predicting no change. Barriers for electrons failed the same check (1.6 eV off, no better than no change), and oxynitrides, the interface's own dipole and the other properties are unchecked.", "properties": {"barrier for holes": {"bar": "missed, with an error in a change of 0.63 eV, where 0.5 was allowed and predicting no change gives 1.03", "least_change_taken_as_resolved": "0.65 eV"}}, "failed": {"barrier for electrons": "an error in a change of 1.63 eV, against a bar of 0.50 and 1.60 for predicting no change"}}, "known_limit": "Against 12 measured cases on GaN and SiC, ten of this method's conduction edges were within about 0.8 eV, as often high as low. MgO's was about 3 eV too low, and that of an oxide of Al and Ti 1.5 eV too high. So a change in the barrier for electrons between insulators was no better than predicting none.", "no_result": "Only 0 of the 6 cells of the glass could be calculated.", "run_times": ["r²SCAN and HSE06 on the channel's crystal in our DFT code (4 atoms): 11 s on 16 vCPUs (Intel Xeon).", "melt, quench and vibrations of the glass with PET-MAD, 6 runs (101 atoms): 847 to 2,060 s each on 4 vCPUs (AMD EPYC, Intel Xeon).", "melt and quench of the insulator on the channel with PET-MAD, 10 runs (286 atoms): 1,078 to 2,314 s each on 16 vCPUs (AMD EPYC, Intel Xeon)."]}